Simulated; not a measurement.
{"formula": "Bi2MoO6", "space_group": "Pca2_1", "property": "Seebeck coefficient against doping and temperature", "of": {"carriers": "holes"}, "method": {"name": "Boltzmann equation at a constant relaxation time, on HSE06's bands with spin–orbit coupling, as our own script fitted them to its levels and r²SCAN's", "program": "The DFT code and BoltzTraP2 26.3.1", "known_error": "In our only tests with gaps over 1 eV in r²SCAN, on three oxides and TiCoSb, whose gaps reach 2.2 eV, it fell short of all 14 measured coefficients, typically by a third. Our checks add no k-points between the lines that a note describes, so a value can occasionally be off by several times what they show, above all where many bands cross near an edge, as in a supercell."}, "notes": ["Each mass is that of one parabolic band with as many holes and the same conductivity or Seebeck coefficient.", "The values without an axis are for grains of all orientations side by side.", "While one sign of carrier conducts, the coefficient depends on how the relaxation time changes with energy, and not on its length. The second set of values has scattering in proportion to the density of states, which in doped crystals missed measurements by more, nearly always falling short, and sometimes had the wrong sign.", "Doping only moves the Fermi level in the static crystal's bands, which is crude at 10²¹ per cm³. Phonon drag and polarons are left out, and whether the crystal can be so doped or so heated isn't calculated."], "caution": "Some of these results are doubtful; see the notes after them.", "values": {"net_doping_per_cm3": [1e+18, 1e+19, 1e+20, 1e+21], "seebeck_coefficient_microvolt_per_K": {"300 K": [669, 471, 278, 119], "600 K": [760, 561, 364, 174], "900 K": [804, 605, 407, 213]}, "seebeck_coefficient_with_scattering_by_density_of_states_microvolt_per_K": {"300 K": [611, 414, 220, 69], "600 K": [704, 506, 310, 127], "900 K": [758, 560, 363, 173]}, "seebeck_coefficient_by_axis_microvolt_per_K": {"a": {"300 K": [668, 470, 275, 104], "600 K": [758, 560, 362, 176], "900 K": [814, 616, 418, 227]}, "b": {"300 K": [656, 458, 264, 108], "600 K": [740, 541, 344, 153], "900 K": [778, 579, 381, null]}, "c": {"300 K": [696, 498, 307, 150], "600 K": [786, 588, 390, 195], "900 K": [821, 623, 424, 226]}}, "conductivity_over_relaxation_time_1e18_per_ohm_m_s": {"300 K": [0.0059, 0.059, 0.58, 5.0], "600 K": [0.0047, 0.047, 0.46, 4.2], "900 K": [0.0038, 0.038, 0.37, 3.5]}, "conductivity_over_relaxation_time_by_axis_1e18_per_ohm_m_s": {"a": {"300 K": [0.0057, 0.057, 0.56, 4.6], "600 K": [0.0043, 0.043, 0.43, 3.8], "900 K": [0.0036, 0.036, 0.35, 3.3]}, "b": {"300 K": [0.0078, 0.078, 0.75, 6.0], "600 K": [0.0054, 0.054, 0.53, 4.6], "900 K": [0.004, 0.039, 0.39, null]}, "c": {"300 K": [0.0042, 0.042, 0.42, 4.5], "600 K": [0.0042, 0.042, 0.42, 4.2], "900 K": [0.0038, 0.038, 0.38, 3.7]}}, "fermi_level_below_the_valence_band_top_eV": {"300 K": [-0.14, -0.08, -0.02, 0.07], "600 K": [-0.34, -0.22, -0.1, 0.04], "900 K": [-0.56, -0.38, -0.2, -0.01]}, "conductivity_mass_in_electron_masses": {"300 K": [4.8, 4.8, 4.9, 5.6], "600 K": [6.0, 6.0, 6.1, 6.7], "900 K": [7.5, 7.5, 7.5, 8.1]}, "seebeck_mass_in_electron_masses": {"300 K": [3.9, 3.9, 4.0, 4.5], "600 K": [3.9, 3.9, 3.9, 3.8], "900 K": [3.7, 3.7, 3.7, 3.6]}, "highest_power_factor_over_relaxation_time_1e10_W_per_m_K2_s": {"300 K": 7.1, "600 K": 13, "900 K": 16}, "doping_at_that_power_factor_per_cm3": {"300 K": 1e+21, "600 K": 1e+21, "900 K": 1e+21}, "seebeck_coefficient_at_that_power_factor_microvolt_per_K": {"300 K": 121, "600 K": 174, "900 K": 213}, "gap_of_these_bands_eV": 3.2}, "structure": {"cell": {"a": 5.54, "b": 16.318, "c": 5.551}, "sites": [["Bi", "4a", 0.0256, 0.0772, 0.0126], ["Bi", "4a", 0.0234, 0.5771, 0.5], ["Mo", "4a", 0.0073, 0.7496, 0.9806], ["O", "4a", 0.0723, 0.6431, 0.8836], ["O", "4a", 0.0816, 0.1445, 0.4004], ["O", "4a", 0.1973, 0.272, 0.7145], ["O", "4a", 0.2228, 0.7713, 0.6375], ["O", "4a", 0.2352, -0.0003, 0.7257], ["O", "4a", 0.2356, 0.4997, 0.211]], "relaxed_in": "r²SCAN", "starting_structure": "a measured one from the Crystallography Open Database"}, "ground_state": {"method": "r²SCAN", "program": "dft", "energy_above_hull_meV_per_atom": 0, "magnetic_order": "none"}, "notes_on_the_results": {"notes": ["The bands are r²SCAN's, corrected by a fit to HSE06's own levels at 34 k-points. Near the edges the fit misses a point that is left out of it by about 4 meV, on average.", "The bands have a gap of 3.20 eV, against a gap of 2.39 eV in r²SCAN with spin–orbit coupling.", "The sums count the calculated bands' states within 1.2 eV of the band edges, with BoltzTraP2's limit on the Fermi function's argument (fd._FD_XMAX) set to 60. For the second set, our script finds the mean squared velocity at each energy in bins of 0.005 meV, on up to eight randomly shifted k-meshes.", "BoltzTraP2 interpolated the bands from 315 k-points that symmetry leaves distinct, and misses further points near the edges by about 1 meV. The crystal's lattice planes lie up to 16.3 Å apart, so each k-point near a band edge was put on a line of 16 across the zone, at right angles to those planes. As a check, the sums were repeated with lines of half as many, and with a Fourier series that is smoother from one line to the next, each time with other random shifts. That changes the given tables of Seebeck coefficients and conductivities by 5% or less, with a coefficient's size taken as at least 86 μV/K and at most 500. Any that it changes by over 5%, or doesn't give, is null, as is an axis's coefficient wherever its conductivity is. So is any mass or power factor that rests on one, or itself changes by over 10%, or whose best doping isn't settled.", "The highest power factor is sought among the dopings of 10¹⁷ to 10²¹ per cm³ that give the coefficient the carriers' own sign, and leave the Fermi level within 0.5 eV of the gap. At 600 and 900 K it is still rising at one of those limits.", "The remaining notes are on the crystal's structure and ground state.", "Only estimates put some other structures of this formula higher, so one may still be lower. They rest partly on a stored DFT result in the DFT code's r²SCAN+rVV10, shifted by a fit to the scale of the DFT code's r²SCAN, and partly on a structure that a learned potential relaxed, and DFT didn't.", "Without spin–orbit coupling, a wide gap in r²SCAN of an oxide of Bi is typically within about 10% of the measured edge of absorption."]}, "run_times": {"this_property": ["r²SCAN+SOC single point with band energies, 11 runs (36 atoms, 18 k-points): from 46 s (bands at 4 k-points) to 6.2 min (bands at 41 k-points) on 16 vCPUs, summing to 37 min.", "Gaussian-process model of a hybrid's correction to the bands, 3 runs: 1 to 2 s each on 4 vCPUs (Intel Xeon), summing to 4 s.", "HSE06+SOC single point with band energies, 5 runs (36 atoms, 9 k-points, bands at 6 k-points, light settings): 5.8 to 7.8 min each on 32 vCPUs (AMD EPYC), summing to 33 min.", "BoltzTraP2, band interpolation and Boltzmann transport, 3 runs (36 atoms, 52 bands): from 36 s (175 irreducible k-points) to 51 s (315 irreducible k-points) on 4 vCPUs (AMD EPYC), summing to 2.2 min.", "Together these used 27 vCPU-hours."]}}